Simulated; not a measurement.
{"formula": "VMn5Co6", "space_group": "Cmmm", "property": "magnetic ground state among collinear orders", "method": {"name": "r²SCAN", "program": "dft", "known_error": "On metals of V to Ni other than oxides and halides in our tests, it told rightly whether a magnet has a net moment or is an antiferromagnet in 82 of 96, made strong magnets' net moments 14% too large on average, and gave moments to 13 of 22 that have no magnetic order. Its competing phases and elements may have used any of our builds. Put on one zero, their energies agreed within 0.13 meV per atom in nine of ten, but about one magnetic run in fifty ended in another state."}, "notes": ["The moments are spins alone, and a site's is that within a sphere whose radius is about 0.4 of its atom's shortest bond.", "A label such as Mn1 counts that element's sites, in the structure's order.", "The polarisation is averaged over about 0.1 eV.", "Moments that are too large can reverse the polarisation's sign, as they do in iron.", "r²SCAN puts the magnetic metals Cr, Fe and Co too low in energy beside many of their compounds, so one that has been made can seem unstable, most of all where that element is among its competing phases.", "In our tests r²SCAN made most magnetic metals' net moments too large, a few by over half. A weak moment can be several times too large, and even a large one may not be real.", "r²SCAN's large moments on Mn made several metals' volumes over 5% too large in our tests."], "caution": "Some of these results are doubtful; see the notes after them.", "structure": {"cell": {"a": 4.044, "b": 12.136, "c": 5.727}, "sites": [["V", "2a", 0, 0, 0], ["Mn", "2d", 0, 0, 0.5], ["Mn", "4i", 0, 0.3313, 0], ["Mn", "4j", 0, 0.3333, 0.5], ["Co", "4l", 0, 0.5, 0.2437], ["Co", "8n", 0, 0.1646, 0.2464]], "relaxed_in": "r²SCAN", "starting_structure": "a calculated one from the Alexandria database"}, "values": {"magnetic_order": "ferrimagnetic", "kind_of_order_is_decided_in_this_method": true, "net_moment_μB_per_formula_unit": 22.19, "magnetisation_T": 1.84, "site_moments_μB": {"V": -1.08, "Mn1": 3.23, "Mn2": 3.07, "Mn3": 3.26, "Co1": 1.47, "Co2": 1.37}, "spin_polarisation_at_fermi_level_percent": 78, "list_of_orders": [{"order": "parallel spins on Mn1, Mn2, Mn3, Co1 and Co2 with V opposed", "energy_meV_per_magnetic_atom": 0}, {"order": "spins opposed in 1/3 of the Co2–Mn2 pairs at 2.47 Å, none of the Co2–Mn1 pairs at 2.47 Å, none of the Co1–Mn2 pairs at 2.48 Å and none of the Co2–Mn3 pairs at 2.49 Å", "energy_meV_per_magnetic_atom": 80}, {"order": "spins opposed in none of the Co2–Mn2 pairs at 2.47 Å, all of the Co2–Mn1 pairs at 2.47 Å, none of the Co1–Mn2 pairs at 2.48 Å and none of the Co2–Mn3 pairs at 2.49 Å", "energy_meV_per_magnetic_atom": 91}, {"order": "spins opposed in all of the Co2–Mn2 pairs at 2.47 Å, none of the Co2–Mn1 pairs at 2.47 Å, all of the Co1–Mn2 pairs at 2.48 Å and none of the Co2–Mn3 pairs at 2.49 Å", "energy_meV_per_magnetic_atom": 191}]}, "ground_state": {"method": "r²SCAN", "program": "dft", "energy_above_hull_meV_per_atom": 3}, "notes_on_the_results": {"notes": ["By their coarse meshes of k-points, the list's energies can be several meV off.", "Spins are opposed in all of the Co2–V pairs at 2.45 Å and in all of the Co1–V pairs at 2.46 Å.", "This is the lowest state found from 35 collinear starts. The list's distances and energies, per V or Mn or Co atom, are from rougher runs with fewer k-points, on the structure relaxed from parallel spins. With the two compared states relaxed and with the full k-points, the best other state whose large spins aren't parallel lies 64 meV per V or Mn or Co atom higher. The list leaves out further states, from +113 up."]}}